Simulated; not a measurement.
{"formula": "PtZn4", "space_group": "Im-3m", "property": "orbital make-up of the electronic states", "method": {"name": "r²SCAN, with Löwdin's projections of the states", "program": "our DFT code", "known_error": "In our tests on 61 crystals, our DFT code and VASP agreed within 0.05 eV on a centre and 1 point on a share nine times in ten, but another choice of orbitals often changes a share by 10 to 60% of itself, and typically moves a centre by 0.1 eV, or by 0.3 for an early metal's d and 0.7 for a metal's p."}, "notes": ["Our DFT code projects the states on free atoms' orbitals, made orthogonal by Löwdin's method, and our own script averages over energy, so counts and shares are approximate.", "A shell's centre is the mean energy of the middle 80% of its filled states, over all its element's atoms, and its marks are the means around their 10% and 90% points. Its count includes its share of the bonds, so a formally empty shell has one too.", "In our tests against measurement (in arXiv:1505.05245 and arXiv:2007.11150), r²SCAN put the d states of Zn and Cd 1.6 to 3.2 eV too high.", "Energies are from the Fermi level, and states are counted down to −12 eV, or −17 for Zn 3d. A shell may have gaps between its marks, so its centre is a mean and needn't be a level. Weight in a distant band can pull a mark far out, and the centre too.", "Densities of states are of both spins, and are converged to about 5%, except beside narrow peaks and in dips. Those at the Fermi level are averaged over about 0.1 eV, so beside a steep edge they take in its tail.", "These states are calculated without spin–orbit coupling, which would split Pt 5d.", "The remaining notes are on the crystal's structure and ground state.", "Another structure of this formula, one from Alexandria in space group I4/m, lies 46 meV per atom below the crystal."], "caution": "Some of these results are doubtful; see the notes after them.", "structure": {"cell": {"a": 5.718}, "sites": [["Pt", "2a", 0, 0, 0], ["Zn", "8c", 0.25, 0.25, 0.25]], "relaxed_in": "r²SCAN", "starting_structure": "a calculated one from the Alexandria database"}, "values": {"filled_shells": {"Pt 5d": {"electrons_per_atom": 9.4, "centre_eV": -3.95, "lower_mark_eV": -6.5, "upper_mark_eV": -2.9}, "Zn 3d": {"electrons_per_atom": 10.0, "centre_eV": -7.23, "lower_mark_eV": -7.7, "upper_mark_eV": -6.7}}, "states_at_the_fermi_level_per_eV_per_atom": 0.11, "mean_states_per_eV_per_atom_in_ranges_from_the_fermi_level": {"−1.5 to 0 eV": 0.26, "−0.3 to 0 eV": 0.14, "0 to 0.3 eV": 0.077, "0 to 1.5 eV": 0.2}, "shares_at_the_fermi_level_percent": {"Pt 5d": 7, "the rest": 93}, "states_at_the_fermi_level_per_eV_per_atom_of_its_element": {"Pt 5d": 0.036, "Zn 3d": 0.0}}, "ground_state": {"method": "r²SCAN", "program": "our DFT code", "energy_above_hull_meV_per_atom": 70, "magnetic_order": "none"}, "notes_on_the_results": {"notes": ["Within 1.5 eV of the Fermi level the density of states, per eV and atom and averaged over about 0.1 eV, is highest (0.64) at the upper end of that range. Within 1.5 eV of the Fermi level it is lowest (0.073) at +0.10 eV.", "The rest of the states lies in shells that aren't named, such as most elements' outer s, or in no orbital, as between the atoms. At the Fermi level it is so large that the named shells are a poor description. Most metals' empty p shells aren't projected on, so their neighbours' counts and shares take in part of that weight.", "The remaining notes are on the crystal's structure and ground state.", "The ground state's bands, in r²SCAN, touch or overlap only slightly, and that functional can close a real gap."]}, "run_times": {"this_property": ["Our DFT code, r²SCAN single point with density of states (5 atoms, 9×9×9 k-mesh, 16×16×16 k-mesh for the density of states): 30 s on 4 vCPUs (Intel Xeon)."]}}